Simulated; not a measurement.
{"formula": "IrPdPt2", "space_group": "P4/mmm", "property": "magnetic ground state among collinear orders", "method": {"name": "r²SCAN", "program": "dft", "known_error": "On metals with no moment on V to Ni or in an f shell in our tests, it told rightly whether a magnet has a net moment or is an antiferromagnet in 4 of 7, gave moments to 7 of 18 that have no magnetic order, and made weak magnets' moments several times too large. Its competing phases and elements may have used any of our builds. Put on one zero, their energies agreed within 0.13 meV per atom in nine of ten, but about one magnetic run in fifty ended in another state."}, "notes": ["The moments are spins alone, and a site's is that within a sphere whose radius is about 0.4 of its atom's shortest bond.", "The values with spin–orbit coupling rest on a further run, with no atom moved and the spins started along c. All the others leave it out.", "The polarisation is averaged over about 0.1 eV.", "This is the lowest state found from 19 collinear starts.", "The magnetic orders were compared without spin–orbit coupling, which is strong on Ir, and can change which is lowest."], "caution": "Some of these results are doubtful; see the notes after them.", "structure": {"cell": {"a": 2.767, "c": 7.799}, "sites": [["Ir", "1a", 0, 0, 0], ["Pd", "1b", 0, 0, 0.5], ["Pt", "2h", 0.5, 0.5, 0.2427]], "relaxed_in": "r²SCAN", "starting_structure": "a calculated one from the Alexandria database"}, "values": {"magnetic_order": "ferromagnetic", "kind_of_order_is_decided_in_this_method": true, "net_moment_μB_per_formula_unit": 0.81, "magnetisation_T": 0.16, "site_moments_μB": {"Ir": 0.33, "Pd": 0.17, "Pt": 0.16}, "spin_polarisation_at_fermi_level_percent": 6, "with_spin_orbit": {"sizes_of_spin_moments_μB": {"Ir": 0.13, "Pd": 0.06, "Pt": 0.06}, "net_spin_moment_μB_per_formula_unit": 0.3}, "without_it_on_the_same_k_points": {"sizes_of_spin_moments_μB": {"Ir": 0.41, "Pd": 0.19, "Pt": 0.2}, "net_spin_moment_μB_per_formula_unit": 0.98}}, "ground_state": {"method": "r²SCAN", "program": "dft", "energy_above_hull_meV_per_atom": 57}, "notes_on_the_results": {"notes": ["DFT often gives a metal weak moments that the real one lacks, so this one's may not be real."]}}